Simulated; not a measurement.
{"formula": "Lu6Ge4O17", "space_group": "P2/c", "property": "surface energy and band edges", "of": {"face": "(1 0 -1)", "termination": "O (out of LuO3), with O at 1.18 Å, Ge at 1.48 Å, Lu at 1.71 Å, 2 O at 1.98 Å, LuO2 (out of LuO3) at 2.23 Å and LuO at 2.35 Å beneath it as cut"}, "method": {"name": "r²SCAN on a slab, with HSE06 for the band edges that are marked so", "program": "dft", "known_error": "In our tests on ten faces, ionisation energies were on average 0.4 eV off in HSE06 and 0.8 in r²SCAN, and up to 1.1 and 1.7 too low (MgO), and seven faces' affinities 0.3 and 0.4 eV off on average, and up to 0.9 and 1.2; the surface energy is untested."}, "notes": ["The band edges are the crystal's own, and leave out the face's states in the gap.", "The cut isn't flat, but goes round some atoms.", "The cut breaks 14.5 Lu–O (2.16 to 2.33 Å) bonds per nm², for the two new faces together.", "The slab is bare and stoichiometric. A learned potential (PET-OMat) chose its cut and starting positions, from which r²SCAN relaxed it, with its middle held. A reconstruction may have been missed.", "The remaining notes are on the crystal's structure and ground state.", "The gap in r²SCAN is typically 20 to 30% too narrow, by our tests."], "caution": "Some of these results are doubtful; see the notes after them.", "values": {"surface_energy_J_per_m2": 1.32, "ionisation_energy_eV": 7.2, "electron_affinity_eV": 3.07, "ionisation_energy_hse06_eV": 8.08, "electron_affinity_hse06_eV": 2.7, "gap_at_face_eV": 3.76, "filled_surface_states_above_valence_top_eV": 0.38, "tensile_surface_stress_averaged_over_directions_N_per_m": 1.1, "outer_atoms_move_out_from_slab_middle_A": {"O": -0.62}}, "structure": {"cell": {"a": 10.89, "b": 6.868, "c": 10.528, "beta": 111.58}, "sites": [["Lu", "4g", 0.073, 0.1617, 0.4266], ["Lu", "4g", 0.3304, 0.4053, 0.6946], ["Lu", "4g", 0.4515, 0.2533, 0.0256], ["Ge", "4g", 0.117, 0.3613, 0.8967], ["Ge", "4g", 0.2764, 0.0761, 0.229], ["O", "2e", 0, 0.5296, 0.25], ["O", "4g", 0.0549, 0.1558, 0.9488], ["O", "4g", 0.1286, 0.1426, 0.2482], ["O", "4g", 0.1461, 0.4477, 0.5128], ["O", "4g", 0.2573, 0.1122, 0.6119], ["O", "4g", 0.2597, 0.3239, 0.8623], ["O", "4g", 0.344, 0.2764, 0.1722], ["O", "4g", 0.4005, 0.0222, 0.3872], ["O", "4g", 0.4855, 0.4229, 0.6126]], "relaxed_in": "r²SCAN", "starting_structure": "a measured one from the Crystallography Open Database", "slab": {"atoms": 162, "thickness_A": 26.6, "surface_cell": {"a": 6.87, "b": 12.05, "gamma": 90.0}}}, "ground_state": {"method": "r²SCAN", "program": "dft", "energy_above_hull_meV_per_atom": 14, "magnetic_order": "none"}, "notes_on_the_results": {"notes": ["Relaxing moves O atoms by up to 1.2 Å, so the values are of a face that has rearranged, and may no longer end as it was cut.", "Another cut of this face gives 1.31 J/m²."]}, "run_times": {"this_property": ["The learned potential PET-OMat, first guess at the structure, which DFT may not use (54 atoms): 11 s on 4 vCPUs (Intel Xeon).", "The learned potential PET-OMat, screening and relaxations of candidate slabs, 4 runs: from 3.1 min (at most 128 atoms, 1 face) to 18 min (at most 128 atoms, 10 faces) on 16 vCPUs, summing to 34 min.", "r²SCAN relaxation in a fixed cell, 2 runs (108 atoms, cell with vacuum): 97 s (3 k-points, 9 steps) and 2.0 min (6 k-points, 7 steps) on 16 vCPUs (AMD EPYC).", "r²SCAN relaxation in a fixed cell (108 atoms, 6 k-points, cell with vacuum, 8 steps): 6 s on one H100 GPU.", "r²SCAN single point, 3 runs: from 11 s (54 atoms, 18 k-points) to 46 s (108 atoms, 3 k-points, cell with vacuum) on 16 vCPUs (AMD EPYC), summing to 71 s.", "r²SCAN single point, 3 runs: from 45 s (54 atoms, 18 k-points) to 3.3 min (108 atoms, 6 k-points, cell with vacuum) on 4 vCPUs, summing to 6.2 min.", "r²SCAN relaxation in a fixed cell, 5 runs (cell with vacuum): from 98 s (108 atoms, 6 k-points, 6 steps) to 3.5 min (162 atoms, 6 k-points, 6 steps) on 16 vCPUs (AMD EPYC), summing to 12 min.", "r²SCAN single point, 9 runs (cell with vacuum): from 21 s (108 atoms, 2 k-points) to 2.2 min (162 atoms, 6 k-points) on 16 vCPUs (AMD EPYC), summing to 9.6 min.", "r²SCAN single point with band energies, 6 runs: from 12 s (54 atoms, 12 k-points, bands at 1 k-point) to 4.8 min (162 atoms, 6 k-points, bands at 17 k-points, cell with vacuum) on 16 vCPUs (AMD EPYC), summing to 17 min.", "HSE06 single point with band energies (54 atoms, 12 k-points, bands at 2 k-points): 74 s on 32 vCPUs (AMD EPYC).", "HSE06 single point, 4 runs (108 atoms, cell with vacuum): from 2.2 min (2 k-points) to 5.5 min (4 k-points) on 16 vCPUs (AMD EPYC), summing to 14 min.", "Together these used 25 vCPU-hours and 6 s of an H100.", "These runs were for 4 cuts of its faces together."]}}